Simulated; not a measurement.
{"material": "amorphous SiO₂/largely crystalline HfO₂ with an oxide layer of 75% Al and 25% Hg", "family": "dipole layers between amorphous silica and largely crystalline hafnia", "design": {"dopant": "Al", "codopant": "Hg", "share": 25}, "added_cations_1e14_per_cm2": {"Al": 5.44, "Hg": 1.81}, "method": "Learned potentials made this structure. NEP89 quenched the two films, and PET-MAD relaxed them, and then, with every mass set to 25 u, melted the middle of the stack at 5000 K, held it at 3200 K for 4.5 ps, cooled it to 1400 K in 9 ps and then to 100 K, and relaxed it. r²SCAN at 500 eV (PAW, Γ point, dipole correction) then relaxed it for up to 12 steps, towards 0.12 eV/Å. Atoms tagged 0 stayed where the potentials put them, and those tagged 2 moved as one body. The undoped stacks' and crystalline oxides' values were calculated beforehand in the DFT code, with the same PAW files. A threshold shift is the vacuum step of a blank, which is the same stack with a layer of HfO₂, less this stack's.", "check_against_measurements": "This method missed its check: for six elements, differences between mean shifts were 0.32 V off, where 0.25 was allowed and predicting no change gives 0.44. That supports a large change's direction, and not its size. The other quantities are unchecked. Measured with Al alone, in other stacks: +40 mV for each 10¹⁴/cm² (Suarez-Segovia et al., IEEE Electron Device Letters), and +0.12 V for 0.56 nm of its oxide (Zheng et al., IEEE Transactions on Electron Devices, 2022). No measured shift was compared for Hg.", "limits": "There is no silicon channel, gate metal or fixed charge, and the layer was put at the interface by hand. The potentials have no explicit long-range electrostatics. PET-MAD's energies favour large dipoles more than r²SCAN's do, so it probably exaggerates differences between layers. The slab's free faces can set its gap. The melt's height is fixed by an assumed volume for each oxide, which the added thickness mostly repeats.", "note": "This is one small glass. Its step scatters from glass to glass by 0.6 to 1.2 V, depending on the layer, so only the mean of many is a prediction. A state's shares are as the DFT code divides it among the atoms, and another division would give other shares.", "zero_of_the_shifts": "The blank only adds HfO₂ to HfO₂, which should shift nothing, yet its vacuum step lies 0.26 ± 0.05 V from that of the stack with no layer, for an unknown cause. So the zero of these shifts is unsure by about that much, and those from the blank were mostly more negative than the measured ones.", "threshold_shift_of_all_cells_V": {"mean": -0.363, "standard_error": 0.088, "cells": 101, "mean_from_the_stack_with_no_layer": -0.082}, "r2SCAN": {"vacuum_step_hafnia_less_silica_eV": -0.234, "slab_gap_eV": 2.005, "highest_filled_state_shares": {"O": 0.88, "Si": 0.0, "Hf": 0.04, "Al": 0.01, "Hg": 0.07}, "lowest_empty_state_shares": {"O": 0.44, "Si": 0.03, "Hf": 0.01, "Al": 0.02, "Hg": 0.5}, "threshold_shift_V": -1.31, "largest_force_left_eV_per_angstrom": 0.118, "dopants": {"Al": {"effective_coordination_number": 4.28, "oxygen_bond_angstrom": 1.803, "share_of_its_oxygens_on_Si": 0.32, "share_of_its_oxygens_on_Hf": 0.73}, "Hg": {"effective_coordination_number": 2.5, "oxygen_bond_angstrom": 2.141, "share_of_its_oxygens_on_Si": 0.17, "share_of_its_oxygens_on_Hf": 0.83}}, "Si_O_Si_bridges": 43, "oxygens_on_one_Si": 10, "O_O_bonds": 0}, "structure_from_the_learned_potentials": {"cell_angstrom": [10.5, 10.5, 29.0], "elements": "O Si Si Si O O O Si O O O O O O O Si O O Si Si O O Si O O Si O O Si O Si O Si O Si O O O Si O O O O O Si Si O O O Si O O O O Si O O Si O O O O O Si O Si O Si Si Si O O O O O Hf O Hf O O Hf Hf Hf Hf Hf O O O Hf O O O O Hf O Hf O O O O O O O O O O O O O Hf O Hf Hf O Hf Hf O O O O Hf Hf O O O Hf O O Hf O Hf Hf Hf O O O Hf O O O O Hf O O O Al O O Al O Hg Al O Hg O O O O O Al Al Al O", "tags": "1110101001101010110001001000111010000111111011110110101010000101001110101111211111112121212222212212122212221221222111112111222111222211221221211111111111111111111", "positions_angstrom": [[0.245, 8.235, 10.897], [6.902, 8.146, 10.492], [2.829, 10.198, 10.498], [6.634, 8.382, 7.685], [7.378, 1.977, 14.608], [3.826, 2.789, 9.0], [6.689, 8.949, 11.882], [9.465, 2.589, 8.452], [0.504, 2.255, 7.989], [2.157, 8.33, 14.818], [4.364, 0.196, 10.521], [0.215, 10.23, 7.946], [3.818, 5.714, 13.742], [9.564, 5.928, 6.265], [6.631, 1.873, 10.642], [0.152, 10.073, 6.311], [1.328, 4.831, 12.981], [8.598, 2.885, 12.41], [8.408, 1.641, 6.016], [4.251, 2.934, 7.46], [5.741, 6.997, 7.687], [5.706, 0.708, 12.749], [5.97, 5.375, 7.608], [7.142, 5.053, 6.544], [5.798, 6.987, 10.47], [5.689, 0.572, 6.278], [8.088, 7.968, 7.142], [10.138, 7.206, 8.576], [8.178, 1.87, 11.208], [5.327, 10.286, 15.789], [5.735, 5.365, 10.47], [8.391, 1.663, 7.651], [3.462, 3.594, 10.332], [6.766, 9.087, 9.127], [2.854, 0.858, 6.324], [1.548, 0.157, 5.651], [4.211, 0.313, 5.608], [1.629, 0.77, 10.144], [9.862, 7.075, 10.158], [6.112, 4.778, 11.914], [4.167, 5.024, 10.268], [10.138, 1.304, 18.777], [1.916, 3.964, 10.601], [4.683, 4.481, 7.161], [1.856, 8.123, 10.986], [7.106, 10.149, 12.879], [7.481, 9.775, 14.38], [9.214, 2.169, 10.009], [3.076, 2.492, 6.398], [8.794, 2.277, 13.903], [10.379, 5.652, 10.766], [6.43, 4.784, 9.043], [8.331, 7.387, 10.504], [9.149, 4.119, 8.056], [0.402, 2.246, 15.262], [2.651, 0.53, 7.934], [2.344, 9.432, 11.93], [9.586, 7.378, 7.042], [9.504, 0.503, 5.617], [8.792, 3.213, 5.617], [6.974, 1.133, 5.427], [4.147, 2.564, 11.418], [6.045, 9.573, 6.772], [5.215, 1.368, 11.253], [5.433, 1.809, 7.314], [8.686, 4.574, 6.562], [8.277, 0.443, 12.039], [1.415, 5.12, 17.094], [1.312, 5.241, 11.458], [1.196, 0.878, 8.568], [1.734, 2.904, 14.776], [10.424, 8.464, 6.145], [5.288, 2.484, 16.164], [0.289, 6.304, 17.281], [6.258, 3.672, 18.063], [3.505, 9.474, 16.063], [10.18, 1.393, 21.758], [3.361, 4.151, 19.518], [4.856, 8.11, 19.966], [5.258, 10.38, 19.009], [7.261, 3.497, 16.265], [9.955, 3.63, 19.217], [10.102, 9.788, 19.578], [6.691, 8.885, 19.366], [6.68, 5.172, 23.146], [1.432, 2.995, 19.842], [4.931, 9.124, 23.511], [4.774, 2.566, 19.934], [4.931, 7.756, 22.04], [6.433, 4.633, 14.769], [3.175, 3.922, 21.56], [6.679, 6.64, 21.752], [10.183, 3.921, 21.563], [10.179, 5.171, 23.149], [3.177, 1.392, 21.755], [8.762, 6.971, 18.015], [4.926, 3.875, 23.511], [1.432, 9.121, 23.512], [7.955, 5.62, 16.659], [10.178, 6.64, 21.756], [3.306, 0.404, 17.605], [1.431, 3.874, 23.523], [1.428, 1.064, 23.573], [8.429, 1.067, 23.572], [7.171, 1.082, 17.242], [8.426, 6.319, 23.57], [6.686, 3.92, 21.563], [4.93, 1.065, 23.565], [1.55, 7.975, 19.951], [4.93, 2.506, 22.039], [6.687, 9.169, 21.557], [1.645, 1.614, 18.135], [1.429, 7.756, 22.038], [1.428, 6.317, 23.57], [8.43, 7.758, 22.038], [4.766, 1.532, 14.572], [10.156, 1.22, 14.031], [10.31, 8.541, 18.036], [8.282, 2.728, 19.958], [0.769, 3.673, 17.384], [10.179, 10.418, 23.143], [5.052, 1.748, 18.092], [1.627, 0.079, 19.528], [2.723, 8.409, 17.696], [3.181, 6.641, 21.756], [6.682, 10.421, 23.142], [10.182, 9.17, 21.556], [7.446, 8.768, 17.272], [6.735, 4.873, 19.579], [8.603, 8.067, 19.904], [1.429, 2.508, 22.047], [8.431, 2.51, 22.045], [3.178, 10.417, 23.142], [8.434, 3.875, 23.522], [4.869, 5.311, 19.866], [0.709, 1.142, 16.381], [3.178, 5.17, 23.147], [6.683, 1.392, 21.752], [3.144, 0.436, 14.672], [4.931, 6.318, 23.573], [8.433, 9.124, 23.513], [3.339, 9.394, 19.41], [3.179, 9.169, 21.555], [4.142, 3.297, 13.805], [2.229, 5.392, 15.677], [2.574, 4.263, 14.107], [2.628, 8.783, 9.685], [2.325, 5.611, 18.38], [7.044, 10.108, 16.159], [6.825, 6.766, 18.789], [0.974, 9.948, 14.035], [8.352, 1.513, 18.533], [8.779, 3.071, 17.594], [6.197, 6.643, 16.138], [8.959, 5.357, 19.291], [3.29, 2.897, 17.927], [9.543, 3.232, 15.031], [2.237, 6.615, 11.314], [4.428, 7.626, 15.708], [1.32, 7.479, 18.287], [3.097, 6.811, 14.89], [5.285, 4.683, 13.48], [8.159, 10.474, 19.458]]}, "structure_after_r2SCAN": {"cell_angstrom": [10.5, 10.5, 29.0], "elements": "O Si Si Si O O O Si O O O O O O O Si O O Si Si O O Si O O Si O O Si O Si O Si O Si O O O Si O O O O O Si Si O O O Si O O O O Si O O Si O O O O O Si O Si O Si Si Si O O O O O Hf O Hf O O Hf Hf Hf Hf Hf O O O Hf O O O O Hf O Hf O O O O O O O O O O O O O Hf O Hf Hf O Hf Hf O O O O Hf Hf O O O Hf O O Hf O Hf Hf Hf O O O Hf O O O O Hf O O O Al O O Al O Hg Al O Hg O O O O O Al Al Al O", "tags": "1110101001101010110001001000111010000111111011110110101010000101001110101111211111112121212222212212122212221221222111112111222111222211221221211111111111111111111", "positions_angstrom": [[0.27, 8.291, 10.849], [6.911, 8.2, 10.517], [2.876, 10.243, 10.452], [6.634, 8.382, 7.685], [7.394, 2.323, 14.557], [3.826, 2.789, 9.0], [6.728, 9.049, 11.889], [9.465, 2.589, 8.452], [0.504, 2.255, 7.989], [2.182, 8.78, 14.755], [4.408, 0.255, 10.464], [0.215, 10.23, 7.946], [3.854, 6.142, 13.665], [9.564, 5.928, 6.265], [6.631, 1.975, 10.568], [0.152, 10.073, 6.311], [1.377, 5.066, 12.915], [8.554, 3.078, 12.305], [8.408, 1.641, 6.016], [4.251, 2.934, 7.46], [5.741, 6.997, 7.687], [5.746, 0.848, 12.699], [5.97, 5.375, 7.608], [7.142, 5.053, 6.544], [5.795, 7.048, 10.461], [5.689, 0.572, 6.278], [8.088, 7.968, 7.142], [10.138, 7.206, 8.576], [8.167, 1.985, 11.172], [5.38, 10.747, 15.717], [5.746, 5.423, 10.451], [8.391, 1.663, 7.651], [3.466, 3.618, 10.33], [6.766, 9.087, 9.127], [2.854, 0.858, 6.324], [1.548, 0.157, 5.651], [4.211, 0.313, 5.608], [1.652, 0.81, 10.135], [9.863, 7.124, 10.161], [6.158, 4.903, 11.897], [4.189, 5.038, 10.249], [10.148, 1.826, 18.691], [1.92, 3.999, 10.573], [4.683, 4.481, 7.161], [1.886, 8.182, 10.875], [7.128, 10.301, 12.85], [7.517, 10.058, 14.369], [9.243, 2.196, 9.999], [3.076, 2.492, 6.398], [8.8, 2.621, 13.842], [10.366, 5.693, 10.741], [6.43, 4.784, 9.043], [8.336, 7.434, 10.52], [9.149, 4.119, 8.056], [0.429, 2.679, 15.164], [2.651, 0.53, 7.934], [2.417, 9.44, 11.854], [9.586, 7.378, 7.042], [9.504, 0.503, 5.617], [8.792, 3.213, 5.617], [6.974, 1.133, 5.427], [4.137, 2.595, 11.431], [6.045, 9.573, 6.772], [5.236, 1.44, 11.204], [5.433, 1.809, 7.314], [8.686, 4.574, 6.562], [8.293, 0.57, 11.986], [1.415, 5.622, 16.994], [1.332, 5.322, 11.368], [1.196, 0.878, 8.568], [1.801, 3.317, 14.784], [10.424, 8.464, 6.145], [5.277, 2.934, 16.059], [0.304, 6.82, 17.142], [6.244, 4.177, 17.971], [3.554, 9.954, 15.985], [10.185, 1.931, 21.666], [3.362, 4.662, 19.428], [4.86, 8.63, 19.875], [5.251, 10.876, 18.893], [7.254, 3.964, 16.214], [9.969, 4.142, 19.132], [10.114, 10.309, 19.49], [6.698, 9.406, 19.29], [6.685, 5.71, 23.054], [1.444, 3.514, 19.745], [4.936, 9.662, 23.419], [4.772, 3.081, 19.839], [4.936, 8.294, 21.948], [6.47, 5.059, 14.693], [3.18, 4.459, 21.468], [6.684, 7.177, 21.66], [10.188, 4.459, 21.472], [10.184, 5.708, 23.057], [3.182, 1.93, 21.663], [8.772, 7.496, 17.939], [4.932, 4.412, 23.419], [1.437, 9.658, 23.42], [7.924, 6.116, 16.596], [10.184, 7.178, 21.664], [3.311, 0.908, 17.482], [1.437, 4.412, 23.431], [1.434, 1.601, 23.481], [8.434, 1.605, 23.48], [7.173, 1.581, 17.172], [8.431, 6.856, 23.478], [6.692, 4.457, 21.471], [4.936, 1.603, 23.473], [1.556, 8.489, 19.843], [4.935, 3.044, 21.948], [6.692, 9.707, 21.465], [1.652, 2.116, 18.043], [1.434, 8.293, 21.946], [1.433, 6.855, 23.478], [8.435, 8.295, 21.946], [4.843, 1.943, 14.472], [10.205, 1.609, 13.939], [10.331, 9.059, 17.937], [8.279, 3.262, 19.854], [0.764, 4.18, 17.292], [10.185, 10.955, 23.052], [5.041, 2.249, 18.007], [1.641, 0.598, 19.438], [2.739, 8.901, 17.595], [3.186, 7.179, 21.664], [6.687, 10.958, 23.05], [10.187, 9.708, 21.464], [7.485, 9.268, 17.229], [6.734, 5.391, 19.492], [8.627, 8.59, 19.808], [1.434, 3.046, 21.955], [8.437, 3.048, 21.953], [3.184, 10.955, 23.05], [8.44, 4.413, 23.43], [4.876, 5.815, 19.762], [0.676, 1.587, 16.308], [3.184, 5.707, 23.055], [6.688, 1.929, 21.661], [3.206, 0.855, 14.546], [4.936, 6.855, 23.481], [8.438, 9.662, 23.422], [3.338, 9.887, 19.327], [3.184, 9.707, 21.463], [4.166, 3.706, 13.716], [2.253, 5.854, 15.577], [2.634, 4.667, 14.078], [2.639, 8.869, 9.577], [2.32, 6.121, 18.275], [7.086, 10.582, 16.116], [6.843, 7.282, 18.722], [0.958, 10.335, 14.06], [8.362, 2.026, 18.45], [8.789, 3.566, 17.484], [6.198, 7.128, 16.07], [8.994, 5.867, 19.174], [3.293, 3.402, 17.833], [9.576, 3.649, 14.874], [2.264, 6.658, 11.083], [4.459, 8.1, 15.592], [1.326, 7.989, 18.179], [3.134, 7.263, 14.8], [5.306, 5.071, 13.44], [8.175, 10.998, 19.379]]}, "run_times": ["melt and quench of 2 cells with the learned potential PET-MAD, 64 runs (163 atoms): 2,232 to 5,127 s each on 4 vCPUs (AMD EPYC, Intel Xeon).", "r²SCAN relaxation, 123 runs (163 atoms): 96 to 1,731 s each on 16 vCPUs (AMD EPYC, Intel Xeon).", "HSE06 single point, 3 runs (163 atoms): 412 to 767 s each on 16 vCPUs (AMD EPYC, Intel Xeon)."]}